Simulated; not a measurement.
{"fragment": "Ta(CH3O)(NH3)", "formula": "TaCH6NO", "face": "ε-TaN(10-11)", "about": "Part of a network of reactions for the thermal atomic layer deposition of TaN on itself. The slab was cut from the crystal at rev-vdW-DF2's lattice (a = 5.210, c = 2.913 Å), and is 9.2 Å thick, with its lowest 58% of atoms held and N outermost. In rev-vdW-DF2 it had the lowest surface energy of 12 endings with the film's own formula, of 4 low-index faces that aren't polar, each in its smallest cell. In rev-vdW-DF2's tests of this slab with Cl, CO and an adatom, a finer k-mesh than the energies' moved an energy of adsorption by up to 0.02 eV (0.7%), a wider cell (where the site was the same) by 0.006 eV (0.3%), and more held layers by 0.03 eV (1.1%), where the percentages are of those energies' mean size. Vibrations are taken on a rigid slab, so by the reduced mass the stretch of a bond to one of its N, other than H's, can be a quarter or more too low. The film is taken to be this form of the crystal, though it may grow in another, or be amorphous.", "method": "Plane-wave PAW DFT. rev-vdW-DF2 made the structures and vibrations, from starts that learned potentials proposed, and r²SCAN+rVV10, optB88-vdW and RPBE are single points on those structures. optB88-vdW is close kin to rev-vdW-DF2, so their agreement shows little, and RPBE has no dispersion, so it binds large fragments too weakly. A star marks what is adsorbed. Each fragment is alone in its cell on a clean face, where a film that grows is crowded and rough. Energies are electronic, with no zero-point energy unless they say so. The slab is Ta48N48, with its lowest 56 atoms held, in a cell of 1.12 nm² by 27.5 Å, with a dipole correction. Its k-mesh is 2×2 shifted for structures and 3×3 shifted for energies, which are extrapolated from a Gaussian smearing of 0.2 eV. Each energy had a search for lower electronic states. rev-vdW-DF2's also tested for a magnet, and the other methods have spin only where it found one. Free molecules and solids were relaxed in rev-vdW-DF2 too, in cells and meshes of their own, and each method has one cutoff for them and the slab. Atoms count as bonded within 1.22 times the sum of their covalent radii plus 0.1 Å, and hollows of different stacking aren't told apart. Wavenumbers are with the slab held still, so by the reduced mass the stretch of a bond to one of its atoms is too low, by up to about half where that atom is much the lighter.", "search": "The learned potential PET-MAD relaxed 112 starts, which were made by docking it at random sites. It then tried 64 changes to the lowest. Another learned potential relaxed 144 more starts. DFT relaxed 5 of the proposed structures.", "known_errors": ["Against 9 binding energies of H, O and small molecules on Ru, Rh and Ir, derived from measurements, the mean absolute error was 0.33 eV (29% of the mean size) in rev-vdW-DF2, 0.49 (43%) in r²SCAN+rVV10, 0.33 (29%) in optB88-vdW and 0.29 (25%) in RPBE. In rev-vdW-DF2, all of them were too strong. RPBE's error is mostly that of NH₃ and two alkanes, which it binds too weakly or not at all. In rev-vdW-DF2, 7 differences between them of over 0.2 eV (0.61 on average) were 25% off, and 100% had the right sign. So rev-vdW-DF2 missed our pass mark (0.2 eV and 25%, with differences under 50% off and 85% right in sign). Trends between faces are barely tested. No measured case had a halogen, a precursor or a large ligand, or was on Mo or a compound.", "In all 26 whole reactions that were checked against tabulated enthalpies (of metal halides, carbonyls and RuO₄), all four methods put the way from the gaseous precursor to the film too far uphill, by a mean 1.6 to 1.9 eV a molecule (47% to 57% of the mean size). Their spread doesn't show this error, and how it's shared among the steps is unknown.", "A random 75 early fragments were searched again, about three times as hard and from another seed. In rev-vdW-DF2 that found a state over 0.1 eV lower (3% of a mean formation energy) in 6 of them, by at most 0.8 eV. The larger ones among them had had about 50 to 65 starts on PET-MAD, where later ones have 112."], "first_starts_that_became_something_else_on_PET-MAD": {"Ta(CH3O)(NH2)* + H*": 1, "Ta(CH3O)* + NH3*": 1, "Ta(NH3)* + CH3O*": 1}, "formation_energy_eV": {"reaction": "Ta(solid) + CH4(g) + H2O(g) + NH3(g) → Ta(CH3O)(NH3)* + 1.5 H2(g)", "rev-vdW-DF2": -1.29, "r²SCAN+rVV10": -1.36, "optB88-vdW": -1.47, "RPBE": -0.28, "range": "1.19 eV, 108% of their mean size (0.18 eV without RPBE)", "signs": "agree"}, "in_rev-vdW-DF2": {"bonded": "Ta to 2 N and 4 Ta", "bonds_to_the_slab_Å": {"Ta1–N(s)": [2.03, 2.15], "Ta1–Ta(s)": [2.87, 2.95, 3.12, 3.5]}, "own_bonds_Å": {"Ta1–O6": 1.89, "C2–O6": 1.41, "Ta1–N7": 2.31}, "bader_charge_e": 1.0, "bader_charges_e": {"Ta1": 1.55, "C2": 0.54, "O6": -1.16, "N7": -1.14}, "work_function_eV": {"clean": 4.28, "with_it": 3.26}, "d_band_centre_of_the_bonded_atoms_when_clean_eV": 0.95, "largest_move_of_a_slab_atom_Å": 0.16, "wavenumbers_cm-1": "32 48 71 85 95 135 146 161 203 210 222 345 489 574 638 1132 1136 1144 1202 1425 1437 1441 1563 1586 2907 2969 2979 3210 3336 3396", "poses_and_their_eV_above_it_on_the_structures_mesh": [["Ta to 2 N and 4 Ta", 0.0], ["Ta to 2 N and 4 Ta", 0.05], ["Ta to 2 N and 4 Ta; O to 1 Ta", 0.15]], "structure_Å": "Ta1 0.00 0.00 1.09; C2 0.71 -2.03 3.49; H3 1.77 -2.26 3.27; H4 0.60 -1.79 4.56; H5 0.10 -2.92 3.26; O6 0.29 -0.95 2.71; N7 0.15 1.98 2.27; H8 -0.23 1.82 3.21; H9 1.13 2.28 2.35; H10 -0.37 2.77 1.84; Ta(s) -1.73 0.28 -1.27; Ta(s) 0.27 -2.40 -0.89; Ta(s) 0.23 2.86 -0.92; N(s) 0.31 0.81 -0.87; Ta(s) 2.40 0.17 -0.47; N(s) -1.22 -1.31 0.13"}, "run_times": ["a search for a fragment's poses with the learned potential PET-MAD (106 atoms): 935 s on 16 vCPUs (Intel Xeon).", "relaxations with a learned potential, and not DFT (106 atoms): 34 s on one shared H100.", "rev-vdW-DF2 relaxation of a slab, 6 runs (96 to 106 atoms): 72 to 1,814 s each on 16 vCPUs (AMD EPYC, Intel Xeon).", "rev-vdW-DF2 single point on a slab, with a search for lower electronic states, 3 runs (96 to 106 atoms): 88 to 772 s each on 16 vCPUs (AMD EPYC, Intel Xeon).", "r²SCAN+rVV10 single point on a slab, with a search for lower electronic states, 2 runs (96 to 106 atoms): 280 to 629 s each on 16 vCPUs (AMD EPYC, Intel Xeon).", "optB88-vdW single point on a slab, with a search for lower electronic states, 2 runs (96 to 106 atoms): 127 to 149 s each on 16 vCPUs (AMD EPYC, Intel Xeon).", "RPBE single point on a slab, with a search for lower electronic states, 2 runs (96 to 106 atoms): 103 to 124 s each on 16 vCPUs (AMD EPYC, Intel Xeon).", "rev-vdW-DF2 force constants of an adsorbate by finite differences in the DFT code, 2 runs (106 atoms): 833 to 4,654 s each on 16 vCPUs (AMD EPYC, Intel Xeon)."]}